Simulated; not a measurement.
{"formula": "Na2In2GeSe6", "space_group": "Cc", "property": "the gap and the moments in a hybrid functional", "method": {"name": "a hybrid functional, starting from the crystal as relaxed in r²SCAN+rVV10", "program": "dft", "settings": {"hybrid": "PBE0"}, "run_in": "PBE0", "as_run": ["The DFT code calculated the crystal as relaxed in r²SCAN+rVV10, with no atom moved, in PBE0, which has 25% exact exchange at every range, with the rest of exchange and correlation from PBE."], "in_general": "Bands and any moments are made self-consistent in the hybrid from the ground state's magnetic order, with atoms held and without spin–orbit coupling. The less a crystal screens, the more exact exchange it needs. In our tests against 125 nonmagnetic solids' measured gaps, HSE06 was mostly nearer where PBE0 gave under 5 eV, which averaged 0.5 too wide. PBE0 was nearer above. Beyond 6.5 eV both fell short. The DFT code gives the levels and the moments, and our own scripts find the band edges among them."}, "notes": ["The DFT code calculated the crystal as relaxed in r²SCAN+rVV10, with no atom moved, in PBE0, which has 25% exact exchange at every range, with the rest of exchange and correlation from PBE."], "values": {"band_gap_by_PBE0_in_eV": 3.07}, "structure": {"cell": {"a": 12.725, "b": 8.096, "c": 12.822, "beta": 108.9}, "sites": [["Na", "4a", 0, 0.0763, 0], ["Na", "4a", 0.2184, 0.3052, 0.67], ["In", "4a", 0.0364, 0.4209, 0.3135], ["In", "4a", 0.3513, 0.0644, 0.0087], ["Ge", "4a", 0.2903, 0.226, 0.2551], ["Se", "4a", 0.0185, 0.2758, 0.4854], ["Se", "4a", 0.2103, 0.0038, 0.8112], ["Se", "4a", 0.213, 0.2578, 0.0636], ["Se", "4a", 0.25, 0.4603, 0.3461], ["Se", "4a", 0.4143, 0.2005, 0.6268], ["Se", "4a", 0.4847, 0.235, 0.2999]], "relaxed_in": "r²SCAN+rVV10", "starting_structure": "a measured one from the Crystallography Open Database"}, "notes_on_the_results": {"notes": ["Band gap (PBE0): 3.07 eV, direct, at Γ. The valence bands are as high at a point near k = (0, 0.17, 0), to within 0.01 eV. r²SCAN+rVV10's own gap is 1.82 eV, and its least direct gap is 1.83 eV. Here k is in the reciprocal axes of the conventional cell."]}, "run_times": {"this_calculation": ["PBE0 single point with band energies (22 atoms, 18 k-points, bands at 5 k-points): 69 s on 32 vCPUs (AMD EPYC)."]}}